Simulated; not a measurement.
{"formula": "LaRhSi3", "space_group": "I4mm", "property": "optical response and colour of a metal", "method": {"name": "r²SCAN", "program": "dft", "known_error": "In our tests on 21 metals, its reflectance near 633 nm missed the measured one by 4 percentage points in the median, but by 19 to 28 in copper, TiN and AuAl₂, and in an earlier test by 38 in VN."}, "notes": ["The spectrum is that of independent particles, without local fields or spin–orbit coupling. The free electrons' damping isn't calculated, but taken as 0.1 eV. The transitions between bands are smeared by 0.1 eV, and their lifetimes, which would smooth peaks and dips, are left out.", "A reflectance is a flat surface's at normal incidence, and the colour is that of its mirror reflection in daylight. They and ε are means over polarisations. The film is free-standing and has that mean ε, and the sunlight is AM1.5G. The sphere is far smaller than the wavelength, and a value for a range is a mean over photon energy.", "r²SCAN misplaces the f levels of La, so the transitions from or to them are unreliable.", "The lowest plasmon is taken as the first energy at which ε₁ rises through zero with an ε₂ under 2, or under 5 if that zero is sharp. The strongest peak of energy loss can lie far higher. Over 8 eV ε₁ often grazes zero, so the plasmon can be many eV wide, and another zero could have counted. Its energy hasn't been tested against measurement."], "values": {"unscreened_plasma_energy_of_free_electrons_eV": 4.25, "least_unscreened_plasma_energy_over_polarisations_eV": 4.0, "polarisation_of_plasmon_and_onset": "none, as they are those of the mean ε", "lowest_plasmon_eV": 15.91, "interband_onset_eV": null, "reflectance_percent": {"450 nm": 50, "550 nm": 52, "633 nm": 55, "650 nm": 56}, "permittivity_at_633_nm": {"ε1": -0.22, "ε2": 19}, "interband_ε2": {"0.5 eV": 33, "0.75 eV": 36, "1 eV": 27, "1.25 eV": 31, "1.5 eV": 33, "2 eV": 19, "3 eV": 16, "5 eV": 10}, "plasmonic_quality_−ε1/ε2_at_633_nm": 0.01, "colour_CIELAB": {"L*": 77, "a*": 1, "b*": 2, "C*": 2}, "sunlight_absorbed_by_an_opaque_piece_percent": 44, "daylight_through_a_10_nm_film_percent": 23, "width_of_hyperbolic_range_eV": 0.0, "absorption_of_a_small_sphere_in_water_um2_per_um3": {"400 to 700 nm": 13, "700 to 1350 nm": 4.8}, "mean_interband_ε2_from_800_to_2500_nm": 32}, "structure": {"cell": {"a": 4.272, "c": 9.867}, "sites": [["La", "2a", 0, 0, 0], ["Rh", "2a", 0, 0, 0.3456], ["Si", "2a", 0, 0, 0.5884], ["Si", "4b", 0, 0.5, 0.2383]], "relaxed_in": "r²SCAN", "starting_structure": "a calculated one from the Materials Project"}, "ground_state": {"method": "r²SCAN", "program": "dft", "energy_above_hull_meV_per_atom": 0, "magnetic_order": "none"}, "notes_on_the_results": {"notes": ["The free electrons' plasma energy is 4.25 eV (4.4 across c and 4.0 along c). The mean ε₁ first rises through zero at 0.96 eV, but with an ε₂ of 30 that is too damped to count as a plasmon. The lowest zero that is sharp, or has little loss, is the plasmon at 15.91 eV.", "Up to 8 eV, the mean ε₂ of the transitions between bands has a local peak of 35 at 1.4 eV. It is already over 1 at 0.3 eV, the lowest energy that is looked at, so no onset is given. A clear window, in which it stays under 1 just above the plasmon, is looked for only where the plasmon lies under 5 eV.", "At 633 nm, by axis, ε is −5.9 + 21i across c and 11 + 16i along c. Depending on the polarisation, it reflects 60% across c and 45% along c, a contrast of 16 points by the unrounded values.", "The absorption of a small sphere of it in water has no strong, clear peak between 0.5 and 5 eV, but rises to 52 μm² per μm³ by 5 eV. The sphere's plasmon needs ε₁ near −3.5 and a small ε₂.", "From 2.52 eV to 3.61 eV, ε₁ is negative for one polarisation and positive for another, and that is the widest of several such stretches. But to count as hyperbolic it has to be larger in size than ε₂ in both, and no such range is 0.05 eV wide. Within that stretch it comes nearest at 3.18 eV, where ε is −2.7 + 15i across c and 2.8 + 15i along c."]}, "run_times": {"this_property": ["r²SCAN single point with independent-particle optics (5 atoms, 600 k-points, 44 empty bands): 2.4 min on 4 vCPUs (AMD EPYC)."]}}